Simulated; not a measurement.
{"formula": "Sr2OBr2", "space_group": "Ibam", "property": "refractive index and optical absorption", "method": {"name": "r²SCAN+rVV10 by independent particles, moved to HSE06's gap, without excitons, local fields, phonons or spin–orbit coupling", "program": "dft", "known_error": "In our tests on 54 crystals with direct gaps over 1.2 eV, it missed the refractive index measured below the gap by 3% on average, while Abbe numbers were about a quarter too high, and absorption near the edge was often only half the measured."}, "notes": ["The remaining notes are on the crystal's structure and ground state.", "The gap in r²SCAN+rVV10 is typically 20 to 30% too narrow, by our tests."], "structure": {"cell": {"a": 7.07, "b": 12.084, "c": 6.296}, "sites": [["Sr", "8j", 0.187, 0.0946, 0], ["O", "4a", 0, 0, 0.25], ["Br", "8j", 0.1401, 0.3511, 0]], "relaxed_in": "r²SCAN+rVV10", "starting_structure": "a calculated one, made by putting other elements into a structure from the Materials Project or the Crystallography Open Database and relaxing it with the learned potential PET-OMat"}, "values": {"refractive_index_at_long_wavelengths": 1.8, "electronic_permittivity": 3.24, "refractive_index_at_589_nm": 1.83, "refractive_index_at_589_nm_by_polarisation": {"along a": 1.82, "along b": 1.84, "along c": 1.83}, "birefringence_at_long_wavelengths": 0.022, "birefringence_at_589_nm": 0.023, "abbe_number": 37, "onset_of_direct_absorption_at_1_per_μm_eV": 4.99, "onset_above_band_gap_eV": 0.21, "onset_of_direct_absorption_at_10_per_μm_eV": 6.19, "direct_absorption_at_589_nm_per_μm": 0, "efficiency_of_an_ideal_solar_cell_0.5_μm_thick_by_direct_absorption_percent": 0.0}, "ground_state": {"method": "r²SCAN+rVV10", "program": "dft", "energy_above_hull_meV_per_atom": 17, "magnetic_order": "none"}, "notes_on_the_results": {"notes": ["Every transition is moved up by 0.85 eV, which makes the least direct gap 4.80 eV, as in HSE06. The band gap in HSE06 is 4.78 eV, and without phonons nothing is absorbed between the two.", "The transition across r²SCAN+rVV10's least direct gap, at Γ, is weak: its Kane energy 2|p|²/m is 0.74 eV, as a mean over polarisations (0.00 along a, 0.00 along b and 2.2 along c). The first transition at that point whose mean Kane energy is 1 eV or more lies 0.13 eV higher.", "Some polarisation reaches 1 per μm at 4.87 eV, and at 5.21 eV all of them do, a spread of 0.33 eV. By axis, it is first reached at 4.96 eV along a, 5.21 eV along b and 4.87 eV along c.", "Up to 12 eV, the mean ε₂, smoothed by 0.1 eV, has a peak of 6.3 at 8.6 eV.", "The onsets share the error of HSE06's gap. In our tests on crystals other than halides to which it gave 4 to 6 eV, HSE06 missed 14 measured band gaps by 0.4 eV on average, nearly always too narrow, and 28 edges of absorption by as much, either way."]}, "run_times": {"this_property": ["HSE06 single point with band energies (10 atoms, 3×3×3 k-mesh, bands at 6 k-points): 9 s on 16 vCPUs (AMD EPYC).", "r²SCAN+rVV10 single point with independent-particle optics (10 atoms, 72 k-points, 36-point k-mesh for the optics, 109 bands, k·p interpolation between the k-points): 45 s on 4 vCPUs (AMD EPYC).", "r²SCAN+rVV10 single point with independent-particle optics (10 atoms, 72 k-points, 1 k-point for the optics, 45 empty bands): 31 s on 4 vCPUs (Intel Xeon).", "Together these used 7.5 vCPU-minutes."]}}